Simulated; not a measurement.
{"molecule": "i-C4H10", "what": "The cross section and rate for the ionisation of isobutane by electrons, with its polarisability, in the gas", "formula": "C4H10", "smiles": "CC(C)C", "about": "Each species is calculated as one molecule in vacuum, in its lowest form found. Molecules are chosen to fill series, and some have never been made.", "series": ["The ions of alkanes, in the gas"], "method": {"structure": "The lowest form found of the neutral, a singlet, from starts that the learned potential OrbMol-v2 proposed. It was relaxed in ωB97X-D3(BJ), in PySCF.", "cross_section": "The binary-encounter-Bethe (BEB) model of Kim and Rudd (Phys. Rev. A 50, 3954), a formula with no fitted constant, on the binding and kinetic energies of Hartree–Fock orbitals from PySCF 2.15.1. Those are in def2-TZVP. The level with the largest share (61%) of the orbital that ωB97X-D3(BJ)'s ion lacks is moved to ωB97M-V's vertical ionisation energy, as is any that lies above that, and the others keep Hartree–Fock's energies, which are often too deep. The rates depend strongly on those levels, so they're rougher than the peak. It's the total over all the ions that a collision gives, but leaves out excitation followed by autoionisation. Orbitals of like energies are listed together.", "on_G₀W₀'s_levels": "The same sum, on ωB97X-D3(BJ)'s orbitals in that basis, with their binding energies from PySCF's G₀W₀ (density-fitted, by analytic continuation), and with no level moved. Each estimates a band of the photoelectron spectrum, without spin–orbit coupling, though beyond about 20 eV a real band often breaks up into satellites. Levels that DFT puts deeper than 40 eV only keep DFT's energies, and are marked so. A level's make-up is Löwdin's, in the free atoms' orbitals.", "dipole_and_polarisability": "ωB97M-V without its VV10 term, in PySCF, with all electrons in x2c-TZVPPall and diffuse functions. The polarisability is the electronic part alone, from the dipole in small static fields."}, "checks_against_measurements": ["On 13 measured peak cross sections of main-group molecules (etchants, CO2 and halides of Si, Ga, Ge and Sn), BEB on Hartree–Fock's levels is off by a mean of 1.54 Å² (20.6%), and it misses the limits that were set beforehand (20% in values, 50% in their differences, and 85% of those with the right sign). Its mean signed error is -9.8%, and its largest is 3.71 Å². Its differences between related molecules are 38% off, and 10 of the 11 that are clearly not zero have the right sign. On those 13, BEB on G₀W₀'s levels is off by 22.7%, and misses the limits too. On 7 more (alcohols, oxides of nitrogen and C2H2), which are too few to judge, the two are off by 12.5% and 20.6%, or 16.1% and 19.5% with a rough value for SiMe4.", "The rates, and the cross sections away from the peak, aren't checked.", "On 240 measured photoelectron bands up to 20 eV, of 50 small closed-shell molecules with no metal (matched in order), G₀W₀ is off by a mean of 0.24 eV (1.6%) and at most 1.0 eV, which passes the limit of 3% that was set beforehand. On 58 measured first bands of closed shells, many with heavy atoms, G₀W₀ is off by a mean of 0.15 eV (1.3%) and at most 0.5 eV, which passes the limit of 3% that was set beforehand. Radicals' aren't checked.", "On 16 measured polarisabilities (of hydrides, halides, three metallocenes and OsO4), ωB97M-V is off by a mean of 0.31 Å³ (3.6%), which passes the limit of 6% that was set beforehand, as do its trends. Its mean signed error is -2.2%, and its largest is 0.93 Å³. Its differences between related molecules are 11% off, and 23 of the 23 that are clearly not zero have the right sign."], "vertical_ionisation_energy_eV": {"ωB97M-V": 11.36, "PBE0-D3(BJ)": 11.14, "r²SCAN-D4": 10.92, "B2GP-PLYP-D3(BJ)": 11.48, "CCSD(T)": 11.71}, "Hartree–Fock_orbitals_[binding_eV,kinetic_eV,electrons]": [[12.4, 29.6, 2, "moved to the ionisation energy"], [12.6, 34.3, 4], [13.8, 28.3, 2], [14.4, 26.8, 4], [16.0, 25.9, 4], [17.1, 24.4, 2], [20.8, 33.1, 2], [25.1, 34.7, 4], [29.3, 34.5, 2], [305.2, 435.9, 8]], "BEB_cross_section_Å²": {"12 eV": 0.0639, "15 eV": 0.877, "20 eV": 3.35, "30 eV": 7.14, "50 eV": 10.4, "70 eV": 11.1, "100 eV": 10.8, "200 eV": 8.54, "500 eV": 4.98, "1000 eV": 3.01}, "its_peak": {"eV": 75, "Å²": 11.1}, "BEB_rate_coefficient_for_Maxwellian_electrons_m³_per_s": {"kT = 2 eV": {"value": 1.2e-16, "with_the_methods'_highest_and_lowest_ionisation_energies": [1.1e-16, 1.4e-16]}, "kT = 3 eV": {"value": 1.4e-15, "with_the_methods'_highest_and_lowest_ionisation_energies": [1.3e-15, 1.5e-15]}, "kT = 5 eV": {"value": 1.1e-14, "with_the_methods'_highest_and_lowest_ionisation_energies": [1.1e-14, 1.2e-14]}, "kT = 10 eV": {"value": 6.9e-14, "with_the_methods'_highest_and_lowest_ionisation_energies": [6.8e-14, 7e-14]}}, "on_G₀W₀'s_levels": {"G₀W₀_levels_[binding_eV,kinetic_eV,electrons,make-up]": [[11.9, 30.3, 2, "51% C 2p, 47% H 1s"], [11.9, 34.9, 4, "75% C 2p, 22% H 1s"], [13.2, 29.0, 2, "57% C 2p, 42% H 1s"], [13.7, 27.4, 4, "60% C 2p, 37% H 1s"], [15.1, 26.5, 4, "68% C 2p, 27% H 1s"], [16.0, 25.0, 2, "68% C 2p, 26% H 1s"], [18.9, 33.8, 2, "35% C 2p, 34% H 1s"], [22.3, 35.6, 4, "48% C 2s, 33% H 1s"], [25.5, 35.2, 2, "65% C 2s, 23% H 1s"], [279.2, 435.5, 8, "99% C 1s", "DFT's"]], "BEB_cross_section_Å²": {"12 eV": 0.0289, "15 eV": 1.11, "20 eV": 3.93, "30 eV": 8.1, "50 eV": 11.4, "70 eV": 12.1, "100 eV": 11.7, "200 eV": 9.2, "500 eV": 5.34, "1000 eV": 3.22}, "its_peak": {"eV": 73, "Å²": 12.1}, "BEB_rate_coefficient_for_Maxwellian_electrons_m³_per_s": {"kT = 2 eV": 1.5e-16, "kT = 3 eV": 1.7e-15, "kT = 5 eV": 1.3e-14, "kT = 10 eV": 7.8e-14}, "agreement": "Its first level, at 11.85 eV, is 4% above ωB97M-V's vertical ionisation energy. Its peak is 9% above that on Hartree–Fock's levels, and its rate at kT = 3 eV is 20% above theirs."}, "in_ωB97M-V": {"dipole_moment_D": 0.14, "mean_polarisability_Å³": 8.01}, "atoms_in_ωB97X-D3(BJ)_Å": "C 0.000 0.000 0.000; C 0.664 -1.214 0.655; C -0.184 -2.475 0.463; C 2.084 -1.420 0.120; H 0.590 0.917 0.162; H -1.011 0.172 0.404; H -0.095 -0.149 -1.090; H 0.736 -1.017 1.741; H -0.286 -2.716 -0.610; H 0.273 -3.346 0.959; H -1.198 -2.344 0.874; H 2.709 -0.526 0.285; H 2.066 -1.621 -0.965; H 2.579 -2.273 0.611", "run_times": ["ωB97X-D3(BJ) relaxations of a neutral species, with its vibrations, and its single points in four functionals and with spin–orbit coupling, and its ions at that structure, its Hartree–Fock orbitals and its dipole in small fields, in PySCF (14 atoms): 282 s on 4 vCPUs (AMD EPYC).", "ωB97X-D3(BJ) single points of a neutral and its cation, with the neutral's Hartree–Fock orbitals and G0W0 levels, in PySCF (14 atoms): 41 s on 4 vCPUs (AMD EPYC)."]}